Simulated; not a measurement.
{"material": "amorphous SiO₂/largely crystalline HfO₂ with an oxide layer of 50% Al and 50% Eu", "family": "dipole layers between amorphous silica and largely crystalline hafnia", "design": {"dopant": "Eu", "codopant": "Al", "share": 50}, "added_cations_1e14_per_cm2": {"Al": 3.63, "Eu": 3.63}, "method": "Learned potentials made this structure. NEP89 quenched the two films, and PET-MAD relaxed them, and then, with every mass set to 25 u, melted the middle of the stack at 5000 K, held it at 3200 K for 4.5 ps, cooled it to 1400 K in 9 ps and then to 100 K, and relaxed it. r²SCAN in VASP at 420 eV (PAW, Γ point, dipole correction) then relaxed it for up to 12 steps, towards 0.12 eV/Å. Atoms tagged 0 stayed where the potentials put them, and those tagged 2 moved as one body. A threshold shift is the vacuum step of a blank, which is the same stack with a layer of HfO₂, less this stack's. The learned potential is poor for open 4f shells, so it melted Y in place of Eu, and only the DFT relaxation tells the two apart. There Eu is trivalent, with its 4f electrons held in the core, so their levels are left out of the gap. Our DFT code has no PAW file of Eu, Gd or Yb with 4f in the core, so VASP calculated these cells. The undoped ones are our DFT code's.", "check_against_measurements": "This method missed its check: for six elements, differences between mean shifts were 0.32 V off, where 0.25 was allowed and predicting no change gives 0.44. That supports a large change's direction, and not its size. The other quantities are unchecked. Measured with Al alone, in other stacks: +40 mV for each 10¹⁴/cm² (Suarez-Segovia et al., IEEE Electron Device Letters), and +0.12 V for 0.56 nm of its oxide (Zheng et al., IEEE Transactions on Electron Devices, 2022). No measured shift was compared for Eu.", "limits": "There is no silicon channel, gate metal or fixed charge, and the layer was put at the interface by hand. The potentials have no explicit long-range electrostatics. PET-MAD's energies favour large dipoles more than r²SCAN's do, so it probably exaggerates differences between layers. The slab's free faces can set its gap. The melt's height is fixed by an assumed volume for each oxide, which the added thickness mostly repeats.", "note": "This is one small glass. Its step scatters from glass to glass by 0.6 to 1.2 V, depending on the layer, so only the mean of many is a prediction. A state's shares are of its weight inside VASP's PAW spheres, and another division would give other shares.", "zero_of_the_shifts": "The blank only adds HfO₂ to HfO₂, which should shift nothing, yet its vacuum step lies 0.26 ± 0.05 V from that of the stack with no layer, for an unknown cause. So the zero of these shifts is unsure by about that much, and those from the blank were mostly more negative than the measured ones. This layer's mean shift is negative from the blank and positive from the stack with no layer, so the calculation doesn't show which way it moves a threshold.", "threshold_shift_of_all_cells_V": {"mean": -0.202, "standard_error": 0.072, "cells": 128, "mean_from_the_stack_with_no_layer": 0.062}, "r2SCAN": {"vacuum_step_hafnia_less_silica_eV": -2.227, "slab_gap_eV": 4.228, "highest_filled_state_shares": {"Si": 0.0, "O": 0.99, "Hf": 0.0, "Eu": 0.0, "Al": 0.0}, "lowest_empty_state_shares": {"Si": 0.0, "O": 0.15, "Hf": 0.85, "Eu": 0.0, "Al": 0.0}, "threshold_shift_V": 0.145, "largest_force_left_eV_per_angstrom": 0.096, "dopants": {"Al": {"effective_coordination_number": 4.54, "oxygen_bond_angstrom": 1.818, "share_of_its_oxygens_on_Si": 0.42, "share_of_its_oxygens_on_Hf": 0.58}, "Eu": {"effective_coordination_number": 5.21, "oxygen_bond_angstrom": 2.317, "share_of_its_oxygens_on_Si": 0.44, "share_of_its_oxygens_on_Hf": 0.67}}, "Si_O_Si_bridges": 41, "oxygens_on_one_Si": 14, "O_O_bonds": 0}, "structure_from_the_learned_potentials": {"cell_angstrom": [10.5, 10.5, 29.0], "elements": "Si Si Si O O Si O Si O O O O O Si O Si O Si O O O Si O O Si O O O O O Si Si Si O Si Si O Si O O O O Si O Si O O O O O Si Si O O O Si Si O O O Si O O Si O O O O O O O O Hf O O O Hf O O O O O O O O O O O Hf Hf O O O O Hf O Hf Hf Hf Hf Hf O O O O Hf O Hf O Hf Hf O O O O Hf O O Hf O Hf Hf Hf O O Hf Hf O Hf Hf O O O O Hf O O O O O O O O O Eu O Al O Eu O Eu O O O Al O O O Al O O O Eu Al", "tags": "10000010011110101010001000001111110011000001101000111111111011110110100012221221221222211111122111212121121212221121112221122111221221211122122111111111111111111111", "positions_angstrom": [[5.036, 4.243, 13.625], [4.351, 6.326, 8.967], [2.448, 8.462, 8.118], [2.838, 4.144, 6.278], [7.627, 9.33, 5.42], [5.653, 1.527, 7.867], [5.227, 0.657, 9.156], [7.677, 0.293, 6.114], [6.146, 0.677, 6.548], [0.034, 4.664, 13.154], [5.926, 6.382, 11.931], [3.698, 6.307, 10.415], [3.114, 6.387, 17.829], [7.079, 5.138, 6.22], [9.103, 10.44, 12.326], [1.261, 4.443, 6.528], [1.39, 3.336, 10.424], [0.442, 7.311, 6.468], [4.061, 9.672, 11.118], [1.574, 8.473, 6.734], [0.241, 3.421, 5.726], [9.214, 2.897, 6.043], [8.452, 5.798, 12.501], [8.537, 1.519, 5.384], [8.112, 7.9, 6.05], [5.745, 7.101, 8.808], [7.882, 7.853, 7.671], [10.353, 6.924, 7.919], [9.597, 4.296, 10.446], [0.631, 0.557, 10.657], [0.148, 7.566, 9.462], [9.666, 10.349, 10.774], [7.176, 2.521, 12.889], [0.634, 6.167, 10.189], [7.291, 6.694, 8.66], [4.309, 4.074, 6.956], [5.479, 9.49, 13.396], [7.424, 6.832, 11.678], [3.362, 9.729, 8.466], [4.557, 2.524, 7.269], [8.149, 4.062, 5.659], [8.451, 0.153, 7.532], [8.473, 1.536, 8.401], [9.717, 8.765, 10.2], [3.868, 0.066, 9.76], [7.405, 5.312, 7.812], [1.482, 8.455, 9.389], [3.285, 7.091, 8.032], [7.002, 2.208, 8.47], [9.685, 7.836, 5.616], [4.034, 9.321, 12.705], [9.371, 4.451, 12.065], [7.943, 6.62, 10.118], [3.785, 5.162, 13.17], [8.623, 3.016, 12.341], [1.912, 0.913, 13.833], [3.558, 2.589, 15.528], [8.824, 0.92, 9.862], [1.731, 1.83, 12.535], [4.376, 4.826, 8.391], [1.631, 1.808, 10.909], [6.765, 1.075, 12.399], [2.135, 1.957, 15.058], [0.55, 4.57, 9.728], [0.984, 4.418, 8.147], [2.99, 1.348, 10.181], [3.105, 10.321, 13.632], [9.368, 2.627, 7.641], [7.613, 8.336, 12.131], [7.318, 6.586, 5.486], [1.026, 5.926, 5.89], [5.529, 4.662, 6.031], [1.59, 9.734, 19.507], [3.881, 6.331, 21.794], [6.368, 1.085, 23.553], [3.881, 9.83, 21.796], [6.718, 2.818, 19.508], [6.41, 6.331, 21.596], [1.163, 6.327, 21.617], [5.227, 4.554, 19.974], [6.367, 4.582, 23.55], [3.569, 1.077, 23.614], [2.613, 7.979, 19.704], [8.808, 8.079, 23.616], [1.123, 4.578, 23.573], [6.368, 8.088, 23.546], [9.137, 2.824, 21.802], [8.673, 9.72, 18.312], [4.14, 1.042, 18.355], [0.607, 8.912, 15.734], [5.782, 5.583, 17.65], [0.149, 2.906, 18.019], [3.2, 9.753, 18.098], [6.41, 9.838, 21.592], [2.42, 6.328, 23.197], [5.915, 10.292, 17.804], [1.433, 6.345, 19.503], [9.442, 4.537, 18.232], [10.255, 1.076, 22.096], [9.306, 1.183, 18.2], [7.661, 9.829, 23.181], [2.59, 0.993, 19.818], [1.164, 9.829, 21.616], [2.953, 2.692, 18.11], [0.057, 8.158, 20.034], [2.419, 2.827, 23.196], [7.601, 2.418, 14.536], [10.252, 4.576, 22.099], [5.294, 8.043, 19.517], [7.661, 6.329, 23.183], [2.42, 9.828, 23.197], [9.137, 9.827, 21.8], [7.888, 7.66, 19.168], [5.496, 2.912, 17.914], [6.412, 2.827, 21.594], [1.492, 2.763, 19.536], [2.52, 4.618, 19.637], [5.31, 1.175, 19.98], [7.66, 2.825, 23.183], [3.568, 8.078, 23.613], [4.999, 4.581, 22.077], [4.005, 4.486, 18.214], [6.487, 6.251, 19.411], [1.165, 2.822, 21.614], [3.883, 2.83, 21.798], [6.928, 9.713, 19.377], [9.04, 0.828, 14.402], [10.341, 6.455, 18.133], [4.998, 8.082, 22.075], [5.0, 1.08, 22.076], [0.559, 9.122, 17.738], [1.124, 8.08, 23.574], [8.807, 4.575, 23.614], [0.061, 4.585, 19.988], [10.253, 8.078, 22.099], [7.81, 1.101, 19.671], [0.09, 0.974, 19.801], [9.484, 8.097, 15.356], [1.124, 1.08, 23.574], [8.81, 1.075, 23.615], [8.108, 2.831, 17.849], [9.138, 6.328, 21.804], [3.567, 4.58, 23.612], [3.496, 4.129, 16.141], [6.865, 3.949, 16.241], [0.622, 10.494, 14.278], [3.886, 8.065, 18.226], [7.835, 4.693, 19.475], [3.618, 6.418, 15.381], [6.115, 3.693, 12.548], [5.518, 9.95, 15.644], [5.726, 5.125, 14.802], [1.482, 7.185, 15.252], [7.593, 10.084, 14.586], [4.208, 6.442, 12.017], [4.513, 2.812, 14.227], [8.838, 4.979, 16.29], [3.577, 7.792, 12.986], [7.184, 9.875, 12.789], [4.497, 8.158, 16.401], [4.3, 1.287, 16.224], [9.596, 0.78, 16.241], [9.947, 6.053, 14.709], [9.556, 8.14, 18.558]]}, "structure_after_r2SCAN": {"cell_angstrom": [10.5, 10.5, 29.0], "elements": "Si Si Si O O Si O Si O O O O O Si O Si O Si O O O Si O O Si O O O O O Si Si Si O Si Si O Si O O O O Si O Si O O O O O Si Si O O O Si Si O O O Si O O Si O O O O O O O O Hf O O O Hf O O O O O O O O O O O Hf Hf O O O O Hf O Hf Hf Hf Hf Hf O O O O Hf O Hf O Hf Hf O O O O Hf O O Hf O Hf Hf Hf O O Hf Hf O Hf Hf O O O O Hf O O O O O O O O O Eu O Al O Eu O Eu O O O Al O O O Al O O O Eu Al", "tags": "10000010011110101010001000001111110011000001101000111111111011110110100012221221221222211111122111212121121212221121112221122111221221211122122111111111111111111111", "positions_angstrom": [[5.216, 3.976, 13.439], [4.351, 6.326, 8.967], [2.448, 8.462, 8.118], [2.838, 4.144, 6.278], [7.627, 9.33, 5.42], [5.653, 1.527, 7.867], [5.301, 0.588, 9.129], [7.677, 0.293, 6.114], [6.146, 0.677, 6.548], [0.18, 4.423, 12.955], [6.038, 6.25, 11.854], [3.702, 6.275, 10.411], [3.457, 6.041, 17.689], [7.079, 5.138, 6.22], [9.26, 10.327, 12.238], [1.261, 4.443, 6.528], [1.485, 3.327, 10.415], [0.442, 7.311, 6.468], [4.128, 9.545, 11.037], [1.574, 8.473, 6.734], [0.241, 3.421, 5.726], [9.214, 2.897, 6.043], [8.519, 5.512, 12.417], [8.537, 1.519, 5.384], [8.112, 7.9, 6.05], [5.745, 7.101, 8.808], [7.882, 7.853, 7.671], [10.353, 6.924, 7.919], [9.628, 4.153, 10.316], [0.722, 0.565, 10.552], [0.162, 7.522, 9.45], [9.771, 10.332, 10.664], [7.335, 2.236, 12.692], [0.601, 6.122, 10.208], [7.291, 6.694, 8.66], [4.309, 4.074, 6.956], [5.693, 9.224, 13.2], [7.563, 6.633, 11.651], [3.362, 9.729, 8.466], [4.557, 2.524, 7.269], [8.149, 4.062, 5.659], [8.451, 0.153, 7.532], [8.473, 1.536, 8.401], [9.744, 8.763, 10.106], [3.943, 0.018, 9.74], [7.405, 5.312, 7.812], [1.517, 8.387, 9.411], [3.285, 7.091, 8.032], [7.002, 2.208, 8.47], [9.685, 7.836, 5.616], [4.204, 9.137, 12.6], [9.456, 4.216, 11.941], [8.025, 6.561, 10.073], [3.96, 4.915, 13.026], [8.793, 2.744, 12.191], [2.125, 0.736, 13.711], [3.827, 2.298, 15.398], [8.872, 0.917, 9.846], [1.897, 1.729, 12.483], [4.376, 4.826, 8.391], [1.741, 1.791, 10.859], [6.878, 0.804, 12.206], [2.362, 1.694, 15.009], [0.595, 4.531, 9.712], [0.984, 4.418, 8.147], [3.113, 1.327, 10.168], [3.354, 10.179, 13.549], [9.368, 2.627, 7.641], [7.903, 8.076, 12.199], [7.318, 6.586, 5.486], [1.026, 5.926, 5.89], [5.529, 4.662, 6.031], [2.019, 9.394, 19.3], [4.355, 5.964, 21.56], [6.842, 0.717, 23.32], [4.355, 9.463, 21.562], [7.152, 2.462, 19.282], [6.885, 5.964, 21.363], [1.638, 5.96, 21.384], [5.668, 4.2, 19.769], [6.842, 4.215, 23.317], [4.043, 0.71, 23.38], [3.025, 7.638, 19.517], [9.282, 7.712, 23.383], [1.597, 4.21, 23.34], [6.842, 7.72, 23.313], [9.612, 2.457, 21.568], [9.09, 9.366, 18.135], [4.548, 0.715, 18.191], [0.822, 8.782, 15.565], [6.115, 5.295, 17.478], [0.561, 2.532, 17.804], [3.643, 9.418, 17.934], [6.884, 9.471, 21.359], [2.894, 5.961, 22.963], [6.32, 9.982, 17.642], [1.852, 5.996, 19.274], [9.854, 4.163, 18.009], [10.73, 0.708, 21.863], [9.724, 0.82, 18.005], [8.135, 9.462, 22.948], [3.01, 0.654, 19.621], [1.639, 9.462, 21.382], [3.371, 2.36, 17.95], [0.489, 7.786, 19.808], [2.894, 2.459, 22.963], [7.795, 2.118, 14.343], [10.727, 4.208, 21.866], [5.715, 7.687, 19.366], [8.135, 5.961, 22.95], [2.894, 9.461, 22.964], [9.611, 9.46, 21.566], [8.307, 7.298, 18.946], [5.895, 2.586, 17.731], [6.887, 2.46, 21.36], [1.902, 2.414, 19.32], [2.929, 4.267, 19.464], [5.75, 0.842, 19.778], [8.135, 2.458, 22.949], [4.042, 7.711, 23.379], [5.473, 4.213, 21.844], [4.4, 4.155, 18.06], [6.912, 5.909, 19.202], [1.639, 2.455, 21.381], [4.358, 2.462, 21.564], [7.357, 9.368, 19.173], [9.266, 0.594, 14.231], [10.752, 6.096, 17.913], [5.472, 7.715, 21.842], [5.474, 0.713, 21.843], [0.967, 8.846, 17.56], [1.598, 7.712, 23.34], [9.281, 4.208, 23.381], [0.482, 4.219, 19.757], [10.728, 7.711, 21.865], [8.24, 0.744, 19.458], [0.52, 0.623, 19.599], [9.712, 7.908, 15.301], [1.598, 0.713, 23.34], [9.284, 0.708, 23.382], [8.534, 2.457, 17.645], [9.612, 5.96, 21.571], [4.041, 4.212, 23.378], [3.809, 3.825, 16.029], [7.176, 3.669, 16.042], [0.838, 10.278, 14.033], [4.29, 7.715, 18.088], [8.24, 4.348, 19.21], [3.857, 6.146, 15.252], [6.289, 3.427, 12.359], [5.792, 9.629, 15.485], [5.946, 4.837, 14.606], [1.723, 7.059, 15.106], [7.83, 9.863, 14.438], [4.327, 6.275, 11.963], [4.676, 2.542, 14.029], [9.191, 4.66, 16.132], [3.726, 7.622, 12.943], [7.385, 9.65, 12.664], [4.88, 7.783, 16.306], [4.611, 1.011, 16.066], [9.962, 0.377, 16.042], [10.253, 5.858, 14.57], [9.972, 7.783, 18.337]]}, "run_times": ["melt and quench of 2 cells with the learned potential PET-MAD, 64 runs (164 atoms): 2,429 to 6,359 s each on 4 vCPUs (AMD EPYC, Intel Xeon).", "r²SCAN relaxation in VASP, 128 runs (164 atoms): 1,006 to 4,947 s each on 16 vCPUs (AMD EPYC, Intel Xeon).", "HSE06 single point in VASP, 4 runs (164 atoms): 1,212 to 1,855 s each on 16 vCPUs (AMD EPYC)."]}